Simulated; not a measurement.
{"reaction": "[Ni(H₂O)₆]²⁺ + C₇H₅N₂⁻ ⇌ [Ni(C₇H₅N₂)(H₂O)₅]⁺ + H₂O", "what": "Binding of C₇H₅N₂⁻, to give Ni(II) with 1 × benzimidazole, at a net charge of +1", "ligand": {"name": "benzimidazole", "as_a_neutral_molecule": "C₇H₆N₂", "SMILES_without_its_movable_protons,_and_with_its_donors_numbered": "c12ccccc1[n-:1]c[n:2]2"}, "about": "An equilibrium in water at 25 °C and infinite dilution, of the sort that decides what wet etches, cleans and polishes dissolve and keep in solution. A complex here has one central atom, and is given in its lowest form found, with whatever number of bound waters that has. Ions and ligands are crossed to fill series, so many of these species would really precipitate, polymerise or react further, or form too slowly to be seen, and none of that is considered.", "series": ["Binding of C₇H₅N₂⁻, to give M(II) with 1 × benzimidazole, at a net charge of +1", "Binding of L, with a charge of −1, to give Ni(II) with 1 × L, at a net charge of +1", "Binding of C₇H₅N₂⁻, to give Ni(II) with n × benzimidazole, at a net charge of +2 − n"], "method": {"solvent": "There are two models of the water, both inside a continuum. The fuller one gives each solute 12 explicit outer waters, beyond any that are bound to its centre. The other has no outer waters. The continuum has no hydrogen bonds, and hydrates small or highly charged ions too weakly, so without outer waters a reaction that neutralises charge is often too favourable by many powers of ten.", "structures": "The learned potential OrbMol-v2, with a cheap continuum and corrections from DFT, searched the number of bound waters, the donors, the protons' places, the shape and the conformation. The lowest forms were then relaxed in B3LYP-D4 by PySCF, in C-PCM water with SMD's radii, with def2-SVP on H to F, def2-TZVP on heavier atoms (less the main groups' f functions), and diffuse functions on N, chalcogens and halogens. They were ranked by their free energy in ωB97M-V, the main method, less 8 kJ/mol for each bound water, which is our estimate of its gain from outer waters. The lowest was given outer waters, as were any close second and any likely form with one or two more bound waters, which may last only among outer ones. The lowest of those was then taken, by that method and the potential's vibrations, or by DFT's own where those were in doubt. It's used in every method. The model with no outer waters uses the form from which that cluster was begun, which needn't be its own lowest. Except under its clusters, a species is described below as it is with no outer waters.", "outer_waters": "The learned potential searched about 250 arrangements of the outer waters on that form, and B3LYP-D4 relaxed the whole of the likeliest cluster in which the solute keeps its protons and ligands. Its vibrations are from one-sided differences of DFT's forces, less the potential's estimate of their anharmonic error. A solute X has the chemical potential of X(H₂O)₁₂, less that of (H₂O)₁₂ at a twelfth of the liquid's concentration. One minimum so stands for the liquid's many arrangements. Bound waters may come off as it relaxes, which leaves more than 12 outer ones, and those further ones are subtracted at water's own chemical potential. The solute's conformation isn't searched again among the waters, so it may keep an inner hydrogen bond that they would really open. A free ligand, or an ion with only water's ligands, usually has the mean of two or three independent searches. Any CCSD(T) value with outer waters is ωB97M-V's, plus what CCSD(T) changes in the reaction without them, in which each proton is for this counted as H₃O⁺ less H₂O. There is none if a species has another form among the waters.", "free_energies": "All methods share the terms for nuclear motion: a rigid rotor with B3LYP-D4's unscaled harmonic vibrations, from differences of its forces, with Grimme's free-rotor entropy for modes under about 100 cm⁻¹. Small imaginary wavenumbers, which waters' nearly free turns often give, count as real. The terms include the spin's multiplicity and the symmetry number, which for a complex and its clusters is that of its donors on the nearest ideal polyhedron, halved if it's chiral and its ligand isn't. A linear complex has the whole molecule's, if that is larger. Other forms, conformers and orbital degeneracy aren't counted. Solutes are at 1 mol/L, and water is the pure liquid.", "energies": "Final energies are single points by PySCF, in the def2-TZVPD basis with density fitting, in SMD's continuum of water at 25 °C, with SMD18's radii for Br and I and at least 2 Å for each metal. Elements past Kr have def2's scalar-relativistic core potentials, and there is no other relativity, no spin–orbit coupling and no counterpoise correction. The second continuum is C-PCM, with 1.2 times the van der Waals radii (1.32 Å for H, and at least 2.4 Å for metals) and no surface tensions. The values in a vacuum are on the same structures. There most ions with two or more negative charges don't bind their last electrons, which only the basis holds in. Open shells are unrestricted. Several fillings of the centre's open shell were tried where its levels lie close.", "water": "With outer waters, a water molecule's chemical potential is the step from (H₂O)₁₂ to (H₂O)₁₃, by the means of about 16 searches of each. Without them, it's that of one molecule in the continuum, at 55.34 mol/L.", "properties": "Charges, spins and Wiberg's bond orders are of ωB97M-V's orbitals in SMD, in intrinsic atomic orbitals that are built on the free atoms' Hartree–Fock orbitals. The frontier levels are that calculation's too, where the lowest empty one is often a diffuse state, and the dipole is about the centre of mass.", "tests": "Of 464 species that were searched again with twice the starts, 13 came out over 14 kJ/mol lower with outer waters, which is 2.5 powers of ten in a constant, and 13 as much higher. The largest fall was 25 kJ/mol. Of 925 searches of outer waters on ions that had several, 1 ended over 25 kJ/mol above their middle one, or the lower of two. Such a stray is left out, but wouldn't be noticed in a complex with a ligand, which nearly always has only one. In 189 reactions with no outer waters, ωB97M-V/def2-QZVPPD was 2.9 kJ/mol from the main method on average (4.2% of their free energies' mean size). In 189 reactions with no outer waters, ωB97M-V by Psi4 was 0.9 kJ/mol from the main method on average (1.3% of their free energies' mean size).", "runs": "The runs below include those on rival forms, whose warnings needn't apply to the forms that are used."}, "results": [{"model": "with 12 outer waters", "equation": "[Ni(H₂O)₆]²⁺ + C₇H₅N₂⁻ ⇌ [Ni(C₇H₅N₂)(H₂O)₅]⁺ + H₂O", "known_error": "Against 553 binding constants that were measured, or follow from measured constants, ωB97M-V's values with 12 outer waters were 2.5 powers of ten off on average (50% of their mean size), with a mean error of +1.8. The other methods' average misses were: PBE0-D3(BJ) 3.3, r²SCAN-D4 2.9, CCSD(T) 2.5 (on 131). Between like-charged cases that differ only in the ion or the ligand, the 2741 changes were off by 67% of their measured mean size, and 92% of the 1754 of a power of ten or more had the right sign. Within one oxidation state, the 2708 changes were off by 67% of their measured mean size, and 92% of the 1736 of a power of ten or more had the right sign. The check of ωB97M-V, whose marks were 2 powers of ten, 50% and 85%, was missed. For the 270 with a ligand that we class, like this one, as binding by one donor, the mean error was +0.3, with a standard deviation of 1.9. For the 137 with this case's charges, the mean error was +1.3, with a standard deviation of 2.0. For the 43 with this ion, the mean error was +3.4, with a standard deviation of 2.5. Too few have this ligand to give an error for those.", "scatter": "Independent searches of one solute's outer waters scatter by about 6 kJ/mol, which here is a standard deviation of about 1.3 in the value.", "log₁₀ K of binding": {"ωB97M-V": 9.9, "PBE0-D3(BJ)": 9.6, "r²SCAN-D4": 9.1}, "agreement": "The 3 methods agree in sign, and span 0.8, or 8% of ωB97M-V's value. They share the structures and the model of the water, whose errors aren't in that spread."}, {"model": "with no outer waters", "equation": "[Ni(H₂O)₆]²⁺ + C₇H₅N₂⁻ ⇌ [Ni(C₇H₅N₂)(H₂O)₅]⁺ + H₂O", "known_error": "Against 553 binding constants that were measured, or follow from measured constants, ωB97M-V's values with no outer waters were 9.3 powers of ten off on average (185% of their mean size), with a mean error of +9.3. The other methods' average misses were: PBE0-D3(BJ) 10.0, r²SCAN-D4 10.1, LC-ωPBE-D3(BJ) 10.4, CCSD(T) 9.1 (on 188). Between like-charged cases that differ only in the ion or the ligand, the 2741 changes were off by 121% of their measured mean size, and 93% of the 1754 of a power of ten or more had the right sign. Within one oxidation state, the 2708 changes were off by 120% of their measured mean size, and 93% of the 1736 of a power of ten or more had the right sign. The check of ωB97M-V, whose marks were 2 powers of ten, 50% and 85%, was missed. For the 270 with a ligand that we class, like this one, as binding by one donor, the mean error was +6.9, with a standard deviation of 5.1. For the 137 with this case's charges, the mean error was +7.7, with a standard deviation of 4.2. For the 43 with this ion, the mean error was +9.3, with a standard deviation of 5.4. Too few have this ligand to give an error for those.", "log₁₀ K of binding": {"ωB97M-V": 9.6, "PBE0-D3(BJ)": 10.2, "r²SCAN-D4": 9.7, "LC-ωPBE-D3(BJ)": 11.2}, "agreement": "The 4 methods agree in sign, and span 1.6, or 17% of ωB97M-V's value. They share the structures and the model of the water, whose errors aren't in that spread.", "in_another_continuum": {"ωB97M-V in C-PCM": 11.8}}], "free_energy's_parts_kJ_per_mol": {"ωB97M-V energy in a vacuum": -802.1, "ωB97M-V SMD solvation": 730.8, "B3LYP-D4 nuclear motion, with spin and symmetry": 16.7, "total with no outer waters": -54.6, "ωB97M-V change to the model with outer waters": -1.6, "total with 12 outer waters": -56.2}, "species": [{"species": "[Ni(H₂O)₆]²⁺", "spin": "triplet", "spins_tried": ["triplet"], "ωB97M-V_⟨S²⟩": 2.003, "coordination_number": 6, "shape": "octahedral", "bonds_to_the_centre": [{"donor": "H₂O", "B3LYP-D4_lengths_Å": [2.083, 2.084, 2.085, 2.086, 2.086, 2.088], "ωB97M-V_bond_orders": [0.17, 0.17, 0.17, 0.17, 0.17, 0.16]}], "ωB97M-V_charges_e": {"Ni": 1.42, "H₂O, on average": 0.1}, "ωB97M-V_spin_on_the_centre": 1.78, "most_positive_proton": {"on": "O", "ωB97M-V_charge_e": 0.436, "B3LYP-D4_bond_length_Å": 0.972}, "ωB97M-V_levels_eV": {"highest filled": -11.33, "lowest empty": 0.349}, "ωB97M-V_dipole_D": 3.65, "ωB97M-V_SMD_solvation_energy_kJ_per_mol": -916.6, "B3LYP-D4_zero_point_energy_kJ_per_mol": 390.5, "B3LYP-D4_symmetric_stretch_of_the_bonds_to_the_centre_cm⁻¹": 361, "symmetry_number": 24, "searched": {"relaxations by the learned potential": 264, "constitutions ranked by DFT": 7, "forms that DFT began to relax": 5}, "its_clusters_with_outer_waters": [{"hydrogen_bonds_given_to_the_outer_waters": 12, "hydrogen_bonds_taken_from_them": 6, "ωB97M-V_charge_on_them_e": 0.51, "B3LYP-D4_bonds_to_the_centre_Å": {"H₂O": [2.1, 2.103, 2.104, 2.112, 2.113, 2.114]}, "ωB97M-V_chemical_potential_less_that_with_no_outer_waters_kJ_per_mol": -19.2}, {"hydrogen_bonds_given_to_the_outer_waters": 12, "hydrogen_bonds_taken_from_them": 5, "ωB97M-V_charge_on_them_e": 0.55, "B3LYP-D4_bonds_to_the_centre_Å": {"H₂O": [2.098, 2.099, 2.101, 2.102, 2.119, 2.124]}, "ωB97M-V_chemical_potential_less_that_with_no_outer_waters_kJ_per_mol": -19.9}, {"hydrogen_bonds_given_to_the_outer_waters": 12, "hydrogen_bonds_taken_from_them": 5, "ωB97M-V_charge_on_them_e": 0.56, "B3LYP-D4_bonds_to_the_centre_Å": {"H₂O": [2.079, 2.094, 2.108, 2.108, 2.121, 2.14]}, "ωB97M-V_chemical_potential_less_that_with_no_outer_waters_kJ_per_mol": -19.3}]}, {"species": "C₇H₅N₂⁻", "spin": "singlet", "ωB97M-V_most_negative_donor's_charge_e": -0.59, "ωB97M-V_levels_eV": {"highest filled": -7.773, "lowest empty": 1.339}, "ωB97M-V_dipole_D": 5.14, "ωB97M-V_SMD_solvation_energy_kJ_per_mol": -243.6, "B3LYP-D4_zero_point_energy_kJ_per_mol": 276.9, "symmetry_number": 2, "searched": {"relaxations by the learned potential": 132, "constitutions ranked by DFT": 1, "forms that DFT began to relax": 1}, "its_clusters_with_outer_waters": [{"hydrogen_bonds_given_to_the_outer_waters": 0, "hydrogen_bonds_taken_from_them": 4, "ωB97M-V_charge_on_them_e": -0.35, "ωB97M-V_chemical_potential_less_that_with_no_outer_waters_kJ_per_mol": 1.7}, {"hydrogen_bonds_given_to_the_outer_waters": 0, "hydrogen_bonds_taken_from_them": 4, "ωB97M-V_charge_on_them_e": -0.36, "ωB97M-V_chemical_potential_less_that_with_no_outer_waters_kJ_per_mol": -5.1}, {"hydrogen_bonds_given_to_the_outer_waters": 0, "hydrogen_bonds_taken_from_them": 4, "ωB97M-V_charge_on_them_e": -0.35, "ωB97M-V_chemical_potential_less_that_with_no_outer_waters_kJ_per_mol": -8.3}]}, {"species": "[Ni(C₇H₅N₂)(H₂O)₅]⁺", "spin": "triplet", "spins_tried": ["triplet"], "ωB97M-V_⟨S²⟩": 2.003, "coordination_number": 6, "shape": "octahedral", "opposite_each_other": ["H₂O and H₂O", "H₂O and H₂O", "H₂O and ring N of C₇H₅N₂"], "bonds_to_the_centre": [{"donor": "ring N of C₇H₅N₂", "B3LYP-D4_lengths_Å": [2.01], "ωB97M-V_bond_orders": [0.28]}, {"donor": "H₂O", "B3LYP-D4_lengths_Å": [2.117, 2.117, 2.119, 2.123, 2.124], "ωB97M-V_bond_orders": [0.15, 0.15, 0.15, 0.15, 0.14]}], "ωB97M-V_charges_e": {"Ni": 1.38, "C₇H₅N₂": -0.82, "H₂O, on average": 0.09}, "ωB97M-V_spin_on_the_centre": 1.77, "most_positive_proton": {"on": "O", "ωB97M-V_charge_e": 0.432, "B3LYP-D4_bond_length_Å": 0.971}, "ωB97M-V_levels_eV": {"highest filled": -8.168, "lowest empty": 0.496}, "ωB97M-V_dipole_D": 19.76, "ωB97M-V_SMD_solvation_energy_kJ_per_mol": -398.5, "B3LYP-D4_zero_point_energy_kJ_per_mol": 607.7, "symmetry_number": 4, "searched": {"relaxations by the learned potential": 176, "constitutions ranked by DFT": 12, "forms that DFT began to relax": 9}, "other_forms": [{"form": "[Ni(C₇H₆N₂)(OH)(H₂O)₄]⁺", "spin": "triplet", "shape": "octahedral", "donors": {"ring N of C₇H₆N₂": 1, "OH": 1, "H₂O": 4}, "the_ligands'_movable_protons_are_on": {"ring N": 1}, "free_energy_above_it_with_no_outer_waters_kJ_per_mol": {"ωB97M-V": 8.1, "PBE0-D3(BJ)": 9.3, "r²SCAN-D4": 7.3, "LC-ωPBE-D3(BJ)": 3.8}}, {"form": "[Ni(C₇H₆N₂)(OH)(H₂O)₃]⁺", "spin": "triplet", "shape": "square pyramidal", "donors": {"ring N of C₇H₆N₂": 1, "H₂O": 3, "OH": 1}, "the_ligands'_movable_protons_are_on": {"ring N": 1}, "free_energy_above_it_with_no_outer_waters_kJ_per_mol": {"ωB97M-V": 15.6, "PBE0-D3(BJ)": 11.0, "r²SCAN-D4": 15.6, "LC-ωPBE-D3(BJ)": 3.7}}], "B3LYP-D4_harmonic_wavenumbers_cm⁻¹": "68i 55i 38 52 67 91 114 120 131 134 142 150 151 166 172 176 199 220 237 258 289 290 319 323 337 436 446 460 466 467 489 499 560 567 583 586 602 606 620 645 660 763 798 799 876 899 906 962 1002 1002 1026 1120 1144 1207 1252 1294 1318 1330 1407 1480 1491 1506 1576 1582 1584 1589 1606 1618 1658 3168 3177 3187 3197 3211 3748 3749 3750 3750 3752 3822 3822 3824 3825 3826", "B3LYP-D4_atoms_Å": "Ni 0.000 0.000 0.000; C -3.795 0.894 1.671; C -4.585 1.291 2.764; C -3.945 1.562 3.973; C -2.541 1.443 4.102; C -1.743 1.050 3.028; C -2.380 0.774 1.806; N -1.888 0.373 0.577; C -2.989 0.275 -0.208; N -4.152 0.569 0.376; H -5.670 1.385 2.665; H -4.535 1.873 4.839; H -2.073 1.664 5.065; H -0.660 0.961 3.137; H -2.912 -0.027 -1.255; O -0.582 -1.745 -1.047; O 0.524 -1.106 1.730; O -0.172 1.041 -1.842; O 1.975 -0.465 -0.627; O 0.770 1.791 0.825; H -1.309 -2.226 -0.619; H 0.137 -2.392 -1.136; H -0.217 -1.286 2.331; H 0.891 -1.979 1.513; H -0.315 1.993 -1.717; H -0.928 0.742 -2.372; H 2.653 -0.366 0.062; H 2.272 0.100 -1.359; H 0.087 2.339 1.246; H 1.433 1.643 1.519", "forms_compared_with_outer_waters": {"about": "Each is from its own search, and as DFT left it. Their free energies are by ωB97M-V and the learned potential's vibrations, and are unsure by about 10 kJ/mol. ", "forms": [{"form": "[Ni(C₇H₅N₂)(H₂O)₅]⁺", "spin": "triplet", "shape": "octahedral", "donors": {"ring N of C₇H₅N₂": 1, "H₂O": 5}, "free_energy_kJ_per_mol": 0}, {"form": "[Ni(C₇H₆N₂)(OH)(H₂O)₄]⁺", "spin": "triplet", "shape": "octahedral", "donors": {"ring N of C₇H₆N₂": 1, "OH": 1, "H₂O": 4}, "the_ligands'_movable_protons_are_on": {"ring N": 1}, "free_energy_kJ_per_mol": 1}]}, "its_clusters_with_outer_waters": [{"hydrogen_bonds_given_to_the_outer_waters": 9, "hydrogen_bonds_taken_from_them": 5, "ωB97M-V_charge_on_them_e": 0.27, "B3LYP-D4_bonds_to_the_centre_Å": {"ring N of C₇H₅N₂": [2.019], "H₂O": [2.104, 2.131, 2.133, 2.141, 2.146]}, "ωB97M-V_chemical_potential_less_that_with_no_outer_waters_kJ_per_mol": -34.0}], "the_first_cluster's_B3LYP-D4_atoms_Å": "Ni 0.000 0.000 0.000; C -3.867 1.163 1.334; C -4.732 1.620 2.341; C -4.214 1.762 3.628; C -2.864 1.454 3.913; C -1.994 1.000 2.920; C -2.507 0.862 1.619; N -1.918 0.449 0.440; C -2.902 0.506 -0.470; N -4.090 0.929 -0.012; H -5.776 1.854 2.120; H -4.862 2.115 4.434; H -2.494 1.573 4.935; H -0.954 0.763 3.146; H -2.741 0.238 -1.515; O -0.605 -1.631 -1.247; O 0.214 -1.441 1.576; O -0.003 1.351 -1.647; O 1.992 -0.559 -0.519; O 0.858 1.557 1.125; H -1.446 -2.033 -0.892; H 0.068 -2.328 -1.092; H -0.660 -1.700 1.956; H 0.561 -2.263 1.150; H -0.578 2.149 -1.474; H -0.369 0.903 -2.448; H 2.537 -0.715 0.267; H 2.424 0.192 -0.999; H 0.261 2.305 1.354; H 1.206 1.202 1.976; O -1.426 3.565 -1.103; H -2.401 3.514 -1.235; H -1.301 3.666 -0.135; O -0.847 3.680 1.636; H -0.504 4.494 2.037; H -1.503 3.336 2.265; O -6.333 -0.219 -1.020; H -5.536 0.293 -0.679; H -6.556 0.191 -1.869; O -5.224 -2.709 -1.215; H -5.184 -2.951 -2.153; H -5.644 -1.810 -1.198; O -2.718 -2.872 -0.151; H -2.736 -2.585 0.788; H -3.637 -2.778 -0.507; O -2.278 -2.186 2.504; H -2.674 -1.395 2.906; H -2.363 -2.887 3.169; O 1.798 0.068 3.235; H 1.250 -0.616 2.784; H 1.388 0.189 4.105; O -0.856 -0.319 -3.636; H -0.839 -0.957 -2.884; H -1.790 -0.244 -3.883; O 0.917 -3.583 0.023; H 1.768 -4.042 -0.042; H 0.217 -4.284 0.056; O -4.198 3.357 -1.484; H -4.699 4.034 -1.004; H -4.331 2.524 -0.969; O -1.279 -5.185 0.092; H -1.392 -5.763 -0.678; H -1.897 -4.427 -0.058; O 2.691 1.621 -1.987; H 3.055 2.351 -1.463; H 1.711 1.731 -1.939"}], "run_times": ["a search by a learned potential (OrbMol-v2, with a cheap continuum), with single points by B3LYP-D4 in C-PCM water in PySCF, 3 runs (3 to 19 atoms): 18 to 114 s each on 8 vCPUs (AMD EPYC, Intel Xeon).", "relaxation of the likeliest forms by B3LYP-D4 in C-PCM water, in PySCF (19 atoms): 481 s on 8 vCPUs (AMD EPYC).", "a search by a learned potential (OrbMol-v2, with a cheap continuum), with single points and forces by B3LYP-D4 in C-PCM water in PySCF, 2 runs (19 to 30 atoms): 189 to 1,123 s each on 8 vCPUs (AMD EPYC, Intel Xeon).", "relaxation of the likeliest forms by B3LYP-D4 in C-PCM water, in PySCF, 2 runs (3 to 14 atoms): 17 to 66 s each on 4 vCPUs (AMD EPYC).", "vibrations by B3LYP-D4 in C-PCM water, in PySCF, 2 runs (3 to 14 atoms): 5 to 359 s each on 4 vCPUs (AMD EPYC).", "def2-TZVPD single points in PySCF, in four functionals in SMD water, and in ωB97M-V also in C-PCM and a vacuum, 6 runs (3 to 19 atoms): 11 to 470 s each on 4 vCPUs (AMD EPYC).", "vibrations by B3LYP-D4 in C-PCM water, in PySCF, 2 runs (19 to 27 atoms): 258 to 1,519 s each on 16 vCPUs (AMD EPYC).", "a search of outer waters by a learned potential (OrbMol-v2, with a cheap continuum), 8 runs (50 to 66 atoms): 613 to 1,679 s each on 32 vCPUs (AMD EPYC, Intel Xeon).", "relaxation with outer waters by B3LYP-D4 in C-PCM water, in PySCF, 6 runs (50 to 55 atoms): 504 to 1,260 s each on 16 vCPUs (AMD EPYC, Intel Xeon).", "vibrations with outer waters by B3LYP-D4 in C-PCM water, in PySCF, 21 runs (50 to 66 atoms): 991 to 4,359 s each on 32 vCPUs (AMD EPYC, Intel Xeon).", "def2-TZVPD single points in PySCF, in three functionals in SMD water, 6 runs (50 to 55 atoms): 923 to 1,486 s each on 16 vCPUs (AMD EPYC, Intel Xeon).", "relaxation of the likeliest forms by B3LYP-D4 in C-PCM water, in PySCF, 2 runs (30 atoms): 435 to 2,438 s each on 16 vCPUs (AMD EPYC, Intel Xeon).", "def2-TZVPD single points in PySCF, in four functionals in SMD water, and in ωB97M-V also in C-PCM and a vacuum, 5 runs (27 to 30 atoms): 944 to 1,638 s each on 8 vCPUs (AMD EPYC).", "vibrations by B3LYP-D4 in C-PCM water, in PySCF, 3 runs (30 atoms): 1,150 to 1,346 s each on 32 vCPUs (AMD EPYC).", "relaxation with outer waters by B3LYP-D4 in C-PCM water, in PySCF, 2 runs (66 atoms): 1,713 to 2,512 s each on 32 vCPUs (AMD EPYC, Intel Xeon).", "def2-TZVPD single points in PySCF, in three functionals in SMD water, 2 runs (66 atoms): 1,781 to 1,796 s each on 32 vCPUs (AMD EPYC, Intel Xeon)."]}